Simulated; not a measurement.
{"property": "capture of carriers at a defect's level", "host": "monoclinic HfO₂", "formula": "HfO2", "space_group": "P2_1/c", "defect": "La on a site of Hf next to Lu on a site of Hf", "symbol": "La_Hf–Lu_Hf", "level": "(0/-1)", "method": "Every value is calculated by DFT, and not measured, in our plane-wave PAW DFT code. Each is under its method's name: the screened hybrid HSE06; DD-r²SCAN, which is r²SCAN with a share of 1/ε∞ = 0.22 of unscreened exact exchange; the middle-range hybrid HISS; or plain r²SCAN, whose gap is too narrow. The cell has 144 sites, on r²SCAN's lattice, with one mean-value k-point and smooth cutoffs centred on 510 eV (HSE06 and HISS) and 540 eV (DD-r²SCAN and r²SCAN). Each charge's start came from a search of many sites, shapes and spins in r²SCAN and HSE06, on an earlier build. HSE06 relaxed those starts. To find two states that a downhill path joins, one charge's structure is then given the other charge and relaxed. Each method relaxed both states at those spins, and followed each along the line through the minima, with closed shells kept unpolarised. Lower electronic states were searched for at both minima's structures, and not at the other points. The points take a looser SCF tolerance than the default, which moved a test's energy by under 0.2 meV. Where the carrier leaves its orbital on the defect, the difference of the two curves is extended as a straight line. Levels have Kumagai and Oba's correction (Phys. Rev. B 89, 195205), and count from that method's own band edges. The ions beyond the cell are added, as a second vibration that a point charge displaces, to the relaxation energies, Huang–Rhys factors, light, barriers and cross-sections. Cross-sections follow Alkauskas, Yan and Van de Walle (Phys. Rev. B 90, 075202), on each method's anharmonic curves. All take HSE06's electron–phonon coupling with the bands within 26 meV of the edge, uncorrected for the cell's charge, and a point charge's Sommerfeld factor at HSE06's harmonic mean mass. That analysis is by our own code. There is no spin–orbit coupling, dispersion term, vibrational entropy or narrowing of the gap by vibrations.", "lab_check": {"result": "This kind missed most of the marks that were set before it was compared with measurements. Only its levels passed. The figures are HSE06's, mostly for Si, Ge and GaN, and no gate oxide or silicon nitride was checked.", "levels": "Passed in HSE06 and DD-r²SCAN, and missed in the other two. 55 of 57 were found, and missed by 0.13 eV on average (10% of the gap), and by up to 0.67. DD-r²SCAN's missed by 0.13, HISS's by 0.18 and r²SCAN's by 0.28. Differences within a host missed by 0.14 eV, which is 90% of their mean size, though those over 0.2 eV had the right sign in 93% of pairs. The only three in oxides (Ga₂O₃ and ZnO) were all about 0.4 eV too shallow (34 to 71% of their depth). HSE06's gaps of GaN and AlN are 8% too narrow, and the other hybrids' 5 to 16% too wide. Oxides' gaps may be further off.", "relaxation_energies": "Missed. 20 were too large by 0.17 eV on average (53% of the measured mean), as an offset and not a factor, and the other hybrids' were larger still. In GaN about 0.07 eV of that comes from how the measured ones are defined. Changes within a host were good to 28%, and those over 0.1 eV had the right sign in 96% of pairs. Ten phonon energies were 37% too low, largely as they leave out the ions beyond the cell.", "light": "Missed. All 16 energies were too low, by 0.45 eV on average (17%; DD-r²SCAN's missed by 12% and HISS's by 11%) and by up to 1.3 in ZnO, though changes over 0.2 eV within a host all had the right sign. Ten widths in GaN were within 11% on average, but their order was unreliable.", "cross_sections": "Missed badly. 30 of 44 got a value. The 16 that release under three times their relaxation energy were off by a median factor of 10, and by up to 10⁵. The other 14 were off by a median factor of about 6,000, and by up to 10¹⁰ or more, nearly all too low, as were all 7 at attractive centres.", "barriers": "Missed. The cross-sections' own had a value for only 11, which missed by 0.02 eV on average, or as much as their size. Of the 16 classical barriers on the curves, 8 were under 0.1 eV, and the rest were 0.12 to 2.3 eV. So a high barrier or a small cross-section here doesn't show that the real capture is slow."}, "known_error": "A random sample, of 69 levels of 25 defects, was repeated in HSE06 in a cell about twice as large, at one k-point. In gaps over 2 eV the levels moved by 0.3% of the gap on average, the relaxation energies by 1.5% of their mean and the barriers by 5% of theirs. In narrower gaps those were 1.3%, 7% and 27%, the last mostly in a few cases. Cross-sections typically moved under twofold, but at worst by over 10⁵ (in Ge). By the later, fuller set of those repeats, about one in nine distances between the minima, and one in seven Huang–Rhys factors, moved by 10% or more. Searching 26 crossings in all coordinates changed their barriers by about 20% of their mean, and lowered 5 by over 0.1 eV. In a small cell, VASP's HSE06 repeated 172 sums of the two relaxation energies to 0.3% of their mean in the wider gaps, and to 0.5% in the narrower. In one more it ended in another electronic state, and was 55% higher. A barrier that rests on an extended curve is rough. Searching 61 defects again, with three times the random moves, found a lower state at 7 of their 183 stable charges (4%).", "definitions": "Q is the mass-weighted distance along the straight line from the higher charge's minimum (x = 0) to the lower's (x = 1). A charge's relaxation energy is its energy at the other's structure above its own minimum. Its phonon energy is from the cell's curvature along Q about that minimum, and its Huang–Rhys factor counts the phonons in its relaxation. A barrier on the curves is the least classical energy at which the two states meet, with the carrier at its band's edge. Tunnelling or a crossing off the line can make a real activation energy far lower, and a repulsive centre's field adds to it. Marcus's is (released − λ)²/4λ, for the mean relaxation energy λ, where the two are within twofold. A capture is inverted if it releases more than the final charge's relaxation energy. Light's energies are vertical ones, between the level and that band's edge. They're given where they lie in the gap and both charges keep the carrier on the defect, and don't show that it glows. A width is at half height, for a Gaussian. It takes one vibration along the line for all those in the cell, and so is narrower than they would give wherever soft and stiff ones both take part. A cross-section is for direct capture by many phonons alone, into one final structure, and is the coefficient over √(3kT/m), with the density-of-states mass. It leaves out capture through excited or hydrogen-like states, other vibrations, Auger capture and light, so a real one can be far larger. The carrier is taken to be in its band, though many oxides trap holes by themselves. A host's atom between the sites, with an empty site beside it, has sometimes just swung aside by about 1 Å, with its bonds whole. A small v is a vacancy.", "notes_with_values_in_HSE06_unless_they_name_another_method": ["In this host HSE06 traps a hole with no defect, about 0.11 eV from its band's edge. So a defect binds one only by as much as its level is deeper than that.", "Some of these results are doubtful; see the notes after them."], "band_gap_eV": {"HSE06": 5.72, "DD-r²SCAN": 6.58, "HISS": 6.58, "r²SCAN": 4.59}, "level_above_valence_band_eV": {"HSE06": 1.13, "DD-r²SCAN": 1.43, "HISS": 1.71, "r²SCAN": 0.13}, "distance_between_the_minima_u½Å": {"HSE06": 4.39, "DD-r²SCAN": 4.46, "HISS": 4.56, "r²SCAN": 4.87}, "longest_move_of_an_atom_Å": {"HSE06": 0.4, "DD-r²SCAN": 0.42, "HISS": 0.43, "r²SCAN": 0.44}, "part_of_each_relaxation_energy_from_ions_beyond_the_cell_eV": 0.28, "states": [{"charge": 0, "net_spin_μB": 0, "structure_in_HSE06": "One La lies on a 7-fold site of Hf, with 8 O at 2.21 to 3.26 Å. One Lu lies 0.35 Å from a 7-fold site of Hf, with 7 O at 2.08 to 2.52 Å. Those two atoms are 3.87 Å apart. Of the host's other atoms, these have drawn together: O–O from 2.53 to 1.47 Å and Hf–O from 3.57 to 2.84 Å.", "relaxation_energy_eV": {"HSE06": 1.92, "DD-r²SCAN": 2.07, "HISS": 2.64, "r²SCAN": 0.74}, "phonon_energy_meV": {"HSE06": 52, "DD-r²SCAN": 51, "HISS": 54, "r²SCAN": 43}, "Huang_Rhys_factor": {"HSE06": 35.0, "DD-r²SCAN": 38.0, "HISS": 47.0, "r²SCAN": 14.0}}, {"charge": -1, "net_spin_μB": 1, "structure_in_HSE06": "One La lies on a 7-fold site of Hf, with 7 O at 2.24 to 2.44 Å. One Lu lies on a 7-fold site of Hf, with 7 O at 2.12 to 2.47 Å. Those two atoms are 3.89 Å apart.", "relaxation_energy_eV": {"HSE06": 4.23, "DD-r²SCAN": 4.33, "HISS": 4.65, "r²SCAN": 3.87}, "phonon_energy_meV": {"HSE06": 32, "DD-r²SCAN": 32, "HISS": 32, "r²SCAN": 25}, "Huang_Rhys_factor": {"HSE06": 130.0, "DD-r²SCAN": 130.0, "HISS": 140.0, "r²SCAN": 150.0}}], "electron_capture": {"reaction": "La_Hf–Lu_Hf(0) + e⁻ → La_Hf–Lu_Hf(-1)", "centre": "neutral", "energy_released_eV": {"HSE06": 4.59, "DD-r²SCAN": 5.15, "HISS": 4.86, "r²SCAN": 4.46}, "barrier_rests_on_an_extended_curve_in": "HSE06, DD-r²SCAN and r²SCAN", "barrier_on_the_curves_eV": {"HSE06": 0.01, "DD-r²SCAN": 0.04, "HISS": 0.0, "r²SCAN": 0.02}, "Marcus's_barrier_eV": {"HISS": 0.1}, "emitted_light_eV": {"HSE06": 0.36, "DD-r²SCAN": 0.82, "HISS": 0.21, "r²SCAN": 0.58}, "no_cross_section": "No usable electron–phonon coupling was obtained."}, "hole_capture": {"reaction": "La_Hf–Lu_Hf(-1) + h⁺ → La_Hf–Lu_Hf(0)", "centre": "attractive", "energy_released_eV": {"HSE06": 1.13, "DD-r²SCAN": 1.43, "HISS": 1.71, "r²SCAN": 0.13}, "Marcus's_barrier_eV": {"HISS": 0.26}, "absorbed_light_that_frees_the_carrier_eV": {"HSE06": 5.36, "DD-r²SCAN": 5.76, "HISS": 6.37, "r²SCAN": 4.0}, "doubts_on_the_cross_section": "The coupling along the line is very weak, as it is where symmetry forbids it, so other vibrations, or a band just past the edge, may carry the capture. An attractive centre often captures much faster through its hydrogen-like states.", "direct_multiphonon_cross_section_at_300_K_cm²": {"HSE06": 6.3e-21, "DD-r²SCAN": 2.9e-19, "HISS": 5.7e-20, "r²SCAN": 1.1e-21}, "its_range_among_the_hybrids_in_decades": 1.7, "in_HSE06": {"coupling_eV_per_u½Å": 0.0003, "coupling_taken_at": "La_Hf–Lu_Hf(0)", "Sommerfeld_factor_at_300_K": 15.0, "coefficient_at_300_K_cm³_per_s": 4.2e-14, "cross_section_cm²": {"150 K": 4.6e-23, "450 K": 5.7e-20}, "its_activation_energy_near_300_K_eV": 0.16}}, "agreement_between_methods": {"the_level_lies": {"in the gap's lower half": "HSE06, DD-r²SCAN, HISS and r²SCAN"}, "the_lower_barrier_on_the_curves_is": {"the electron's": "HSE06, DD-r²SCAN, HISS and r²SCAN"}, "the_electron's_capture_is": {"inverted": "HSE06, DD-r²SCAN, HISS and r²SCAN"}, "the_hole's_capture_is": {"not inverted": "HSE06, DD-r²SCAN, HISS and r²SCAN"}, "range_of_λ_among_the_hybrids_as_percent_of_its_mean": 17}, "atoms_in_HSE06": {"orbital_that_takes_the_carrier": "By Löwdin's projections at x = 0.5 and one k-point, which can make like atoms differ, it has 42% on O3 (mostly p) and 40% on O13 (mostly p), and 3% on the half of the atoms that is furthest from the defect.", "bonds_and_near_distances_that_change_most_Å_from_0_to_-1": ["O13–O3 1.468 → 2.124", "La1–O3 2.605 → 2.303", "Hf2–O13 2.439 → 2.184", "O5–La1 3.257 → 3.492", "Hf1–O3 2.840 → 3.020", "O2–Lu1 2.113 → 2.193"], "columns": "atom | place at x = 0, in Å from the defect's middle | move to x = 1, in Å | moments at x = 0 and 1, in μB | Bader charges likewise", "nearest_atoms": ["La1 | -1.36 1.35 0.28 | -0.09 0.06 0.02 | 0.00 0.05 | 2.20 2.19", "Lu1 | 1.36 -1.35 -0.28 | 0.01 0.13 0.12 | 0.00 0.00 | 2.22 2.23", "O1 | -0.60 -2.06 -0.33 | 0.05 -0.03 -0.02 | 0.00 0.00 | -1.38 -1.38", "O2 | 2.53 -2.74 -1.36 | -0.04 0.04 0.03 | 0.00 0.00 | -1.41 -1.41", "O3 | 1.00 0.43 0.88 | -0.34 0.15 -0.16 | 0.00 0.50 | -0.75 -1.04", "O4 | 2.06 -2.57 1.40 | -0.01 -0.03 0.00 | 0.00 0.00 | -1.42 -1.42", "O5 | 0.41 -0.26 -1.93 | 0.08 -0.09 -0.08 | 0.00 0.00 | -1.39 -1.38", "O6 | -0.33 3.19 -0.40 | -0.03 0.05 0.01 | 0.00 0.00 | -1.35 -1.35", "O7 | 2.94 0.07 -1.13 | 0.02 0.01 0.00 | 0.00 0.00 | -1.42 -1.42", "O8 | -2.38 -0.07 -1.20 | 0.01 -0.01 -0.01 | 0.00 0.00 | -1.39 -1.40", "O9 | -0.79 2.17 2.42 | 0.01 0.00 0.02 | 0.00 0.01 | -1.35 -1.35", "O10 | -2.74 -0.15 1.58 | -0.03 -0.01 0.01 | 0.00 0.00 | -1.40 -1.40", "O11 | -2.71 2.60 -1.36 | -0.04 0.02 -0.02 | 0.00 0.01 | -1.40 -1.40", "O12 | -3.16 2.67 1.39 | -0.04 0.02 0.02 | 0.00 0.01 | -1.40 -1.40", "O13 | 2.28 0.15 1.53 | 0.22 -0.10 0.09 | 0.00 0.37 | -0.78 -1.17", "Hf1 | 3.53 1.59 0.29 | -0.03 -0.05 0.04 | 0.00 0.00 | 2.76 2.77", "Hf2 | 3.12 -1.59 3.02 | 0.00 0.05 -0.04 | 0.00 0.02 | 2.75 2.76"]}, "curves_in_HSE06": {"columns": "x | Q in u½Å | the cell's energy in eV above its own minimum, of La_Hf–Lu_Hf(0) | of La_Hf–Lu_Hf(-1). Brackets mark a point that the curve leaves out, as one charge's electrons are changing their state there or before it, and a dash one that wasn't obtained.", "points": ["-0.49 | -2.17 | 2.663 | –", "-0.39 | -1.71 | 1.449 | –", "-0.28 | -1.21 | 0.629 | –", "-0.19 | -0.83 | 0.264 | (4.993)", "0.00 | 0.00 | 0.000 | 3.945", "0.25 | 1.10 | 0.287 | 1.953", "0.50 | 2.20 | 0.858 | 0.745", "0.75 | 3.29 | 1.363 | 0.161", "1.00 | 4.39 | 1.639 | 0.000", "1.23 | 5.38 | (1.753) | 0.104", "1.55 | 6.83 | (1.941) | 0.542", "1.94 | 8.51 | – | 1.437", "2.25 | 9.89 | – | 2.711"]}, "host_crystal": {"primitive_cell_Å": ["5.1136 0.0000 -0.0068", "0.0000 5.1816 0.0000", "-0.8647 0.0000 5.2237"], "supercell_matrix": [[-1, 2, -1], [1, 2, 1], [2, -1, -1]], "nearest_image_Å": 12.4, "means_over_directions_in_r²SCAN": {"optical_permittivity": 4.55, "static_permittivity": 17.6, "mean_longitudinal_optical_phonon_meV": 83}, "masses_of_one_band_and_valley_in_HSE06": {"electron": {"density_of_states": 1.6, "harmonic_mean": 1.3}, "hole": {"density_of_states": 3.1, "harmonic_mean": 2.7}}}, "notes_on_the_results": {"notes_with_values_in_HSE06_unless_they_name_another_method": ["This La_Hf–Lu_Hf(0) lies 0.16 eV above the lowest that was found at that charge, and so is metastable. The level between the two charges' lowest states is at 1.29 eV from the valence band's edge.", "At the other charge's structure La_Hf–Lu_Hf(0) has a lower electronic state than the one whose values are given: by 0.63 eV in HSE06 (net spin 2 μB), 0.74 eV in DD-r²SCAN (net spin 2 μB), 0.75 eV in HISS (net spin 2 μB) and 0.37 eV in r²SCAN (net spin 2 μB).", "La_Hf–Lu_Hf(-1) is never the lowest charge (a negative U), by at least 0.10 eV: 0 and -2 are equal at 1.19 eV from the valence band's edge."]}, "run_times": ["HSE06 relaxation and search for lower electronic states in our DFT code, 4 runs (144 atoms): 33 to 74 s each on one H100.", "HSE06 in our DFT code: both charges' relaxations, the points of both curves, and the searches for lower electronic states (144 atoms): 290 s on one H100.", "HSE06 relaxation of the perfect supercell, and band edges in the primitive cell, in our DFT code (144 atoms): 19 s on one H200.", "HSE06 electron–phonon couplings with the band edges in our DFT code (144 atoms): 75 s on one H100.", "DD-r²SCAN in our DFT code: both charges' relaxations, the points of both curves, and the searches for lower electronic states (144 atoms): 348 s on one H100.", "DD-r²SCAN relaxation of the perfect supercell, and band edges in the primitive cell, in our DFT code (144 atoms): 17 s on one H200.", "HISS in our DFT code: both charges' relaxations, the points of both curves, and the searches for lower electronic states (144 atoms): 373 s on one H100.", "HISS relaxation of the perfect supercell, and band edges in the primitive cell, in our DFT code (144 atoms): 49 s on one H200.", "r²SCAN in our DFT code: both charges' relaxations, the points of both curves, and the searches for lower electronic states (144 atoms): 1,116 s on 32 vCPUs (Intel Xeon 6975P-C).", "r²SCAN relaxation of the perfect supercell, and band edges in the primitive cell, in our DFT code (144 atoms): 20 s on 32 vCPUs (AMD EPYC)."]}